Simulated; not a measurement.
{"formula": "NaSrAlF6", "space_group": "Pna2_1", "property": "refractive index and optical absorption", "method": {"name": "r²SCAN by independent particles, moved to HSE06's gap, without excitons, local fields, phonons or spin–orbit coupling", "program": "dft", "known_error": "In our tests on 54 crystals with direct gaps over 1.2 eV, it missed the refractive index measured below the gap by 3% on average, while Abbe numbers were about a quarter too high, and absorption near the edge was often only half the measured."}, "notes": ["The onsets rest on HSE06's gap, which is too narrow in such halides, and leave out excitons, which lower a real edge and so take back part of that error. In our tests on five, that gap lay from 1.5 eV under the measured edge of absorption to 0.3 above it.", "The remaining notes are on the crystal's structure and ground state.", "The gap of a halide in r²SCAN is typically 25 to 35% too narrow, by our tests."], "values": {"refractive_index_at_long_wavelengths": 1.4, "electronic_permittivity": 1.97, "refractive_index_at_589_nm": 1.41, "refractive_index_at_589_nm_by_polarisation": {"along a": 1.4, "along b": 1.41, "along c": 1.41}, "birefringence_at_long_wavelengths": 0.006, "birefringence_at_589_nm": 0.006, "abbe_number": 130, "onset_of_direct_absorption_at_1_per_μm_eV": 9.9, "onset_above_band_gap_eV": 0.33, "onset_of_direct_absorption_at_10_per_μm_eV": 10.38, "direct_absorption_at_589_nm_per_μm": 0, "efficiency_of_an_ideal_solar_cell_0.5_μm_thick_by_direct_absorption_percent": 0.0}, "structure": {"cell": {"a": 18.163, "b": 5.28, "c": 9.414}, "sites": [["Na", "4a", 0.0672, 0.2334, 0], ["Na", "4a", 0.1864, 0.742, 0.096], ["Sr", "4a", 0.1135, 0.7422, 0.7303], ["Sr", "4a", 0.1352, 0.2408, 0.3669], ["Al", "4a", 0.0057, 0.7326, 0.1246], ["Al", "4a", 0.246, 0.2467, 0.9704], ["F", "4a", 0.0353, 0.0106, 0.5244], ["F", "4a", 0.037, 0.4542, 0.2185], ["F", "4a", 0.0602, 0.4773, 0.539], ["F", "4a", 0.0585, 0.1999, 0.7639], ["F", "4a", 0.0693, 0.6662, 0.9788], ["F", "4a", 0.0749, 0.9401, 0.1937], ["F", "4a", 0.1793, 0.0312, 0.9006], ["F", "4a", 0.1824, 0.3026, 0.1171], ["F", "4a", 0.189, 0.6898, 0.3311], ["F", "4a", 0.1901, 0.9651, 0.5562], ["F", "4a", 0.2107, 0.5191, 0.8774], ["F", "4a", 0.211, 0.4922, 0.5682]], "relaxed_in": "r²SCAN", "starting_structure": "a measured one from the Crystallography Open Database"}, "ground_state": {"method": "r²SCAN", "program": "dft", "energy_above_hull_meV_per_atom": 0, "magnetic_order": "none"}, "notes_on_the_results": {"notes": ["Every transition is moved up by 1.38 eV, which makes the least direct gap 9.56 eV, as in HSE06. That is also its band gap.", "The transition across r²SCAN's least direct gap, at Γ, is weak: its Kane energy 2|p|²/m is 0.04 eV, as a mean over polarisations (0.09 along a, 0.04 along b and 0.00 along c). That is summed over the 5 transitions within about 0.03 eV of the lowest. The first transition at that point whose mean Kane energy is 1 eV or more lies 0.34 eV higher.", "Direct absorption that is under 1 per μm, but can still matter in a thick piece, begins at the least direct gap of 9.56 eV.", "The polarisations' onsets lie close together: their spread, from where one reaches 1 per μm to where all do, is 0.03 eV.", "Up to 17 eV, the mean ε₂, smoothed by 0.1 eV, has a peak of 1.8 at 13.0 eV."]}, "run_times": {"this_property": ["HSE06 single point with band energies (72 atoms, 6 k-points, bands at 6 k-points): 92 s on 32 vCPUs (Intel Xeon).", "r²SCAN single point with independent-particle optics (72 atoms, 24 k-points, 12-point k-mesh for the optics, 536 bands, k·p interpolation between the k-points): 1.9 min on 16 vCPUs (AMD EPYC).", "r²SCAN single point with independent-particle optics (72 atoms, 24 k-points, 1 k-point for the optics, 202 empty bands): 53 s on 16 vCPUs (AMD EPYC).", "Together these used 93 vCPU-minutes."]}}